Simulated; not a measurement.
{"molecule": "AlH2(iPr)", "what": "The cross section and rate for the ionisation of dihydrido(isopropyl)aluminium by electrons, with its polarisability, in the gas", "formula": "C3H9Al", "ligands": {"iPr": "isopropyl"}, "about": "Each species is calculated as one molecule in vacuum, in its lowest form found. Molecules are chosen to fill series, and some have never been made.", "series": ["The ions of MH2(iPr), in the gas", "The ions of Al(iPr)X2, in the gas", "The ions of AlH2X, in the gas", "The ions of AlHₙ(iPr), in the gas", "The ions of AlH₃₋ₙ(iPr)ₙ, in the gas"], "method": {"structure": "The lowest form found of the neutral, a singlet, from starts that the learned potential OrbMol-v2 proposed. It was relaxed in ωB97X-D3(BJ), in PySCF.", "cross_section": "The binary-encounter-Bethe (BEB) model of Kim and Rudd (Phys. Rev. A 50, 3954), a formula with no fitted constant, on the binding and kinetic energies of Hartree–Fock orbitals from PySCF 2.15.1. Those are in def2-TZVP. The level with the largest share (98%) of the orbital that ωB97X-D3(BJ)'s ion lacks is moved to ωB97M-V's vertical ionisation energy, as is any that lies above that, and the others keep Hartree–Fock's energies, which are often too deep. The rates depend strongly on those levels, so they're rougher than the peak. It's the total over all the ions that a collision gives, but leaves out excitation followed by autoionisation. Orbitals of like energies are listed together. Atoms beyond Ne have that basis uncontracted, and SBKJC core potentials, after Huo and Kim (Chem. Phys. Lett. 319, 576). Ionisation from those cores is left out.", "on_G₀W₀'s_levels": "The same sum, on ωB97X-D3(BJ)'s orbitals in that basis, with their binding energies from PySCF's G₀W₀ (density-fitted, by analytic continuation), and with no level moved. Each estimates a band of the photoelectron spectrum, without spin–orbit coupling, though beyond about 20 eV a real band often breaks up into satellites. Levels that DFT puts deeper than 40 eV only keep DFT's energies, and are marked so. A level's make-up is Löwdin's, in the free atoms' orbitals.", "dipole_and_polarisability": "ωB97M-V without its VV10 term, in PySCF, with all electrons in x2c-TZVPPall and diffuse functions. The polarisability is the electronic part alone, from the dipole in small static fields."}, "checks_against_measurements": ["On 13 measured peak cross sections of main-group molecules (etchants, CO2 and halides of Si, Ga, Ge and Sn), BEB on Hartree–Fock's levels is off by a mean of 1.54 Å² (20.6%), and it misses the limits that were set beforehand (20% in values, 50% in their differences, and 85% of those with the right sign). Its mean signed error is -9.8%, and its largest is 3.71 Å². Its differences between related molecules are 38% off, and 10 of the 11 that are clearly not zero have the right sign. On those 13, BEB on G₀W₀'s levels is off by 22.7%, and misses the limits too. On 7 more (alcohols, oxides of nitrogen and C2H2), which are too few to judge, the two are off by 12.5% and 20.6%, or 16.1% and 19.5% with a rough value for SiMe4.", "The rates, and the cross sections away from the peak, aren't checked.", "On 240 measured photoelectron bands up to 20 eV, of 50 small closed-shell molecules with no metal (matched in order), G₀W₀ is off by a mean of 0.24 eV (1.6%) and at most 1.0 eV, which passes the limit of 3% that was set beforehand. On 58 measured first bands of closed shells, many with heavy atoms, G₀W₀ is off by a mean of 0.15 eV (1.3%) and at most 0.5 eV, which passes the limit of 3% that was set beforehand. Radicals' aren't checked.", "On 16 measured polarisabilities (of hydrides, halides, three metallocenes and OsO4), ωB97M-V is off by a mean of 0.31 Å³ (3.6%), which passes the limit of 6% that was set beforehand, as do its trends. It had no case like this one, so this counts as unchecked."], "vertical_ionisation_energy_eV": {"ωB97M-V": 9.37, "PBE0-D3(BJ)": 9.16, "r²SCAN-D4": 9.03, "B2GP-PLYP-D3(BJ)": 9.34, "CCSD(T)": 9.47}, "Hartree–Fock_orbitals_[binding_eV,kinetic_eV,electrons]": [[10.1, 27.0, 2, "moved to the ionisation energy"], [11.5, 13.4, 2], [12.8, 29.3, 2], [12.9, 33.4, 2], [14.2, 13.9, 2], [14.4, 26.6, 2], [15.0, 27.3, 2], [16.2, 23.5, 2], [16.6, 21.5, 2], [21.2, 32.4, 2], [25.1, 34.7, 2], [28.3, 34.0, 2], [305.1, 435.9, 6]], "BEB_cross_section_Å²": {"10 eV": 0.106, "12 eV": 0.533, "15 eV": 1.82, "20 eV": 4.83, "30 eV": 8.89, "50 eV": 11.9, "70 eV": 12.3, "100 eV": 11.7, "200 eV": 8.95, "500 eV": 5.1, "1000 eV": 3.06}, "its_peak": {"eV": 67, "Å²": 12.3}, "BEB_rate_coefficient_for_Maxwellian_electrons_m³_per_s": {"kT = 2 eV": {"value": 3.2e-16, "with_the_methods'_highest_and_lowest_ionisation_energies": [3.1e-16, 3.7e-16]}, "kT = 3 eV": {"value": 2.6e-15, "with_the_methods'_highest_and_lowest_ionisation_energies": [2.6e-15, 2.8e-15]}, "kT = 5 eV": {"value": 1.7e-14, "with_the_methods'_highest_and_lowest_ionisation_energies": [1.7e-14, 1.8e-14]}, "kT = 10 eV": {"value": 8.9e-14, "with_the_methods'_highest_and_lowest_ionisation_energies": [8.8e-14, 9.1e-14]}}, "on_G₀W₀'s_levels": {"G₀W₀_levels_[binding_eV,kinetic_eV,electrons,make-up]": [[9.7, 27.6, 2, "56% C 2p, 27% H 1s"], [11.1, 13.8, 2, "66% H 1s, 29% Al 3p"], [12.2, 29.9, 2, "57% C 2p, 40% H 1s"], [12.2, 33.9, 2, "74% C 2p, 23% H 1s"], [13.7, 14.9, 2, "50% H 1s, 27% Al 3s"], [13.7, 27.1, 2, "59% C 2p, 38% H 1s"], [14.1, 27.9, 2, "69% C 2p, 27% H 1s"], [15.3, 24.1, 2, "64% C 2p, 28% H 1s"], [15.6, 20.9, 2, "64% C 2p, 25% H 1s"], [19.1, 33.1, 2, "33% C 2s, 32% H 1s"], [22.3, 35.6, 2, "48% C 2s, 34% H 1s"], [24.6, 34.7, 2, "63% C 2s, 24% H 1s"], [279.2, 435.5, 6, "99% C 1s", "DFT's"]], "BEB_cross_section_Å²": {"10 eV": 0.0472, "12 eV": 0.497, "15 eV": 2.09, "20 eV": 5.42, "30 eV": 9.81, "50 eV": 12.9, "70 eV": 13.2, "100 eV": 12.5, "200 eV": 9.54, "500 eV": 5.42, "1000 eV": 3.24}, "its_peak": {"eV": 66, "Å²": 13.2}, "BEB_rate_coefficient_for_Maxwellian_electrons_m³_per_s": {"kT = 2 eV": 3.3e-16, "kT = 3 eV": 2.8e-15, "kT = 5 eV": 1.9e-14, "kT = 10 eV": 9.8e-14}, "agreement": "Its first level, at 9.69 eV, is 3% above ωB97M-V's vertical ionisation energy. Its peak is 8% above that on Hartree–Fock's levels, and its rate at kT = 3 eV is 9% above theirs."}, "in_ωB97M-V": {"dipole_moment_D": 0.72, "mean_polarisability_Å³": 10.2}, "atoms_in_ωB97X-D3(BJ)_Å": "Al 0.000 0.000 0.000; H -0.746 -1.013 -0.975; H 1.213 0.866 -0.558; C -0.205 1.526 2.478; C -0.547 0.154 1.875; C -2.023 -0.214 2.091; H -0.780 2.334 1.994; H -0.441 1.568 3.557; H 0.863 1.776 2.362; H 0.067 -0.605 2.404; H -2.695 0.502 1.586; H -2.294 -0.205 3.162; H -2.263 -1.214 1.695", "run_times": ["ωB97X-D3(BJ) relaxations of a neutral species, with its vibrations, and its single points in four functionals and with spin–orbit coupling, and its ions at that structure, its Hartree–Fock orbitals and its dipole in small fields, in PySCF (13 atoms): 242 s on 4 vCPUs (AMD EPYC).", "ωB97X-D3(BJ) single points of a neutral and its cation, with the neutral's Hartree–Fock orbitals and G0W0 levels, in PySCF (13 atoms): 44 s on 4 vCPUs (Intel Xeon)."]}